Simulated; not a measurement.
{"material": "AlN with B on 25% of the cation sites, with the dopants in quasi-random arrangement 4, stress-free", "series": ["AlN with 12 B on cation sites, in a cell of 48 formula units, stress-free: the dopants' arrangement changes", "AlN with 12 X on cation sites, in a cell of 48 formula units, with the dopants in quasi-random arrangement 4, stress-free: the element X changes", "AlN with n B on cation sites, in a cell of 48 formula units, with the dopants in quasi-random arrangement 4, stress-free: the number n changes"], "method": "Plane-wave PAW DFT in our DFT code, with static nuclei, in a neutral periodic cell of 48 formula units, Al36B12N48. Structures were searched with the learned potential PET-MAD, which also proposed the steps, and relaxed on r²SCAN+rVV10's forces at the k-point (¼, ¼, ¼). Values in r²SCAN, PBEsol and LDA are each relaxed again in that functional, on its own lattice, and HSE06's are single points on the r²SCAN+rVV10 structures. Energies, gaps and charges are taken on four k-points that include Γ, after a search for lower electronic states, which also tries spin in the main method, and in the others if the gap is narrow. A gap is between the last filled and the first empty level there, a defect's included. The smooth cutoff is centred at 570 eV, or 510 eV in HSE06. The cell's size and c/a are free, and it keeps its hexagonal or cubic shape. The cations are in one fixed quasi-random arrangement. Coordinations are Hoppe's effective ones, with their weighted bond lengths. The layered structure is the wurtzite's own cell, relaxed with each column's mean buckling held at zero, so it needn't be a minimum. Rock salt and zinc blende have a quasi-random arrangement of their own. Two cells' levels are lined up by the mean electrostatic potential at their N atoms. There is no vibrational, surface or interface energy.", "known_errors": ["The checks against measurements give mean differences, for r²SCAN+rVV10 unless another method is named. Our marks were set beforehand. A value's is in brackets, and changes between compositions or stresses have to be within 50% of their size, with 80% going the right way.", "The lattice constant a, against AlScN and GaScN films: 0.8% off on 13 values (mark 1%); the changes are 31% off; 9 of 9 go the right way. This met our marks.", "The ratio c/a, against AlScN, AlBN, GaScN and ZnMgO films: 0.9% off on 20 values (mark 1.5%); the changes are 33% off; 12 of 12 go the right way. This met our marks.", "The HSE06 gap, against AlScN, AlBN, AlYN and ZnMgO films: 12% off on 13 values (mark 10%); the changes are 39% off; 7 of 8 go the right way. This missed our marks.", "The dopant's share past which rock salt is lower than wurtzite, against where it first appears in films: 33% off on 4 values (mark 25%). This missed our marks. It's 49% against 35 to 40% in AlScN, 37% against 58% in ZnMgO, and 19% against 30% in AlCrN.", "Other dopants weren't checked, nor the effects of vacancies or strain.", "VASP's r²SCAN+rVV10 differs by 1% on 7 energies (of 339 meV per formula unit on average).", "In undoped crystals, on 33 energies (of 350 meV per formula unit on average), the differences from the RPA are 3% for r²SCAN+rVV10, 5% for r²SCAN, 9% for PBEsol, 6% for LDA and 4% for HSE06.", "A doped cell's stress-free phases are searched twice, the second time harder. So a lower form may remain.", "Another quasi-random arrangement of the dopants changed 36 energies between phases by 5% on average, and 27 meV per formula unit at most."], "energy_over_the_wurtzite_phase_meV_per_formula_unit": {"layered hexagonal (held flat)": {"r²SCAN+rVV10": 304.4, "r²SCAN": 301.3, "PBEsol": 293.4, "LDA": 304.5, "HSE06": 307.2, "methods_agree_on_the_sign": "yes"}, "zinc blende": {"r²SCAN+rVV10": 49.9, "r²SCAN": 50.6, "PBEsol": 47.3, "LDA": 46.8, "HSE06": 54.1, "methods_agree_on_the_sign": "yes"}}, "lowest_of_these": {"r²SCAN+rVV10": "wurtzite", "r²SCAN": "wurtzite", "PBEsol": "wurtzite", "LDA": "wurtzite", "HSE06": "wurtzite"}, "changes": {"from": "AlN with B on 25% of the cation sites, stress-free", "the wurtzite phase's own energy, in meV per formula unit": {"r²SCAN+rVV10": -3.0, "r²SCAN": -2.7, "PBEsol": -3.3, "LDA": -3.6, "HSE06": -2.7, "methods_agree_on_the_sign": "yes"}, "the layered hexagonal (held flat) phase's energy over the wurtzite phase's, in meV per formula unit": {"r²SCAN+rVV10": 13.3, "r²SCAN": 13.5, "PBEsol": 12.8, "LDA": 13.6, "HSE06": 13.4, "methods_agree_on_the_sign": "yes"}, "the zinc blende phase's energy over the wurtzite phase's, in meV per formula unit": {"r²SCAN+rVV10": 6.1, "r²SCAN": 6.0, "PBEsol": 6.0, "LDA": 6.4, "HSE06": 5.6, "methods_agree_on_the_sign": "yes"}, "the wurtzite phase's gap, in eV": {"r²SCAN+rVV10": 0.16, "r²SCAN": 0.12, "PBEsol": 0.21, "LDA": 0.25, "HSE06": 0.15, "methods_agree_on_the_sign": "yes"}, "the wurtzite phase's last filled and first empty levels, in eV": {"HSE06": [-0.09, 0.06]}}, "phases": {"wurtzite": {"search": "PET-MAD relaxed 51 starts, of which 51 kept this phase, and r²SCAN+rVV10 refined 2.", "r²SCAN+rVV10": {"a_A": 2.983, "c_A": 4.76, "c_over_a": 1.596, "mean_u": 0.3819, "least_and_most_buckling_of_a_column_A": [0.47, 0.8], "volume_per_cation_site_A3": 18.34, "by_element": {"Al": {"coordination": 4.0, "bond_A": 1.871, "bader_charge_e": 2.5}, "B": {"coordination": 3.8, "bond_A": 1.632, "bader_charge_e": 2.2}, "N": {"coordination": 3.5, "bond_A": 1.772, "bader_charge_e": -2.42}}}, "r²SCAN": {"a_A": 2.986, "c_A": 4.766}, "PBEsol": {"a_A": 2.989, "c_A": 4.761}, "LDA": {"a_A": 2.965, "c_A": 4.726}, "gap_eV": {"r²SCAN+rVV10": 4.6, "r²SCAN": 4.57, "PBEsol": 3.99, "LDA": 4.07, "HSE06": 5.34}}, "layered hexagonal (held flat)": {"r²SCAN+rVV10": {"a_A": 3.045, "c_A": 4.659, "c_over_a": 1.53, "mean_u": 0.5, "least_and_most_buckling_of_a_column_A": [0.0, 0.0], "volume_per_cation_site_A3": 18.71, "by_element": {"Al": {"coordination": 3.8, "bond_A": 1.878, "bader_charge_e": 2.51}, "B": {"coordination": 2.9, "bond_A": 1.51, "bader_charge_e": 2.26}, "N": {"coordination": 2.6, "bond_A": 1.681, "bader_charge_e": -2.45}}}, "r²SCAN": {"a_A": 3.043, "c_A": 4.71}, "PBEsol": {"a_A": 3.067, "c_A": 4.561}, "LDA": {"a_A": 3.048, "c_A": 4.498}, "gap_eV": {"r²SCAN+rVV10": 3.55, "r²SCAN": 3.53, "PBEsol": 3.07, "LDA": 3.2, "HSE06": 4.3}, "last_filled_and_first_empty_levels'_shifts_from_the_wurtzite_phase_eV": {"HSE06": [0.72, -0.32]}}, "rock salt": {"search": "PET-MAD relaxed 27 starts, of which 0 kept this phase, and r²SCAN+rVV10 refined 2.", "not_found": "In r²SCAN+rVV10 it distorted past our own limit of 0.40 Å rms. It ended 0.41 Å rms from that lattice's sites. That end lies at +448.7 meV per formula unit from the wurtzite phase."}, "zinc blende": {"search": "PET-MAD relaxed 51 starts, of which 51 kept this phase, and r²SCAN+rVV10 refined 2.", "r²SCAN+rVV10": {"a_A": 4.187, "volume_per_cation_site_A3": 18.35, "by_element": {"B": {"coordination": 3.9, "bond_A": 1.649, "bader_charge_e": 2.18}, "Al": {"coordination": 4.0, "bond_A": 1.869, "bader_charge_e": 2.49}, "N": {"coordination": 3.6, "bond_A": 1.784, "bader_charge_e": -2.41}}}, "r²SCAN": {"a_A": 4.191}, "PBEsol": {"a_A": 4.192}, "LDA": {"a_A": 4.16}, "gap_eV": {"r²SCAN+rVV10": 3.73, "r²SCAN": 3.77, "PBEsol": 3.02, "LDA": 3.07, "HSE06": 4.41}, "last_filled_and_first_empty_levels'_shifts_from_the_wurtzite_phase_eV": {"HSE06": [-0.55, -1.47]}}}, "r²SCAN+rVV10_structure_of_the_wurtzite_phase": {"cell_A": [[8.948, 0.0, 0.0], [0.0, 10.332, 0.0], [0.0, 0.0, 9.52]], "fractional_positions": {"Al": "0.9940 0.0032 0.0047; 0.1742 0.2448 0.0000; 0.9895 0.1632 0.2556; 0.1686 0.4068 0.2511; 0.9975 0.0035 0.4956; 0.9936 0.1690 0.7441; 0.1713 0.4146 0.7503; 0.0025 0.5010 0.0015; 0.1771 0.7468 0.9996; 0.9942 0.6685 0.2525; 0.1689 0.9147 0.2424; 0.9957 0.4940 0.5025; 0.1700 0.7500 0.5032; 0.9952 0.6693 0.7510; 0.1711 0.9205 0.7580; 0.3426 0.1602 0.2430; 0.5135 0.4142 0.2239; 0.3362 0.0063 0.4939; 0.5040 0.2502 0.4941; 0.3413 0.1650 0.7533; 0.5033 0.4104 0.7623; 0.5032 0.7448 0.0104; 0.3418 0.6633 0.2454; 0.3435 0.4925 0.4967; 0.5059 0.7513 0.4879; 0.3407 0.6605 0.7545; 0.5017 0.9235 0.7470; 0.6526 0.0074 0.0056; 0.8109 0.2538 0.9998; 0.8214 0.4178 0.2523; 0.8217 0.2473 0.5000; 0.8181 0.4171 0.7488; 0.8277 0.7575 0.0111; 0.8256 0.7517 0.4882; 0.6663 0.6633 0.7442; 0.8233 0.9250 0.7419", "B": "0.1686 0.2512 0.5029; 0.3468 0.9957 0.0098; 0.4969 0.2415 0.9998; 0.3363 0.4824 0.0071; 0.5168 0.9202 0.2560; 0.6640 0.1552 0.2512; 0.6624 0.0074 0.4850; 0.6565 0.1697 0.7439; 0.6972 0.5269 0.0173; 0.6673 0.6772 0.2569; 0.8151 0.9223 0.2615; 0.6632 0.4974 0.4922", "N": "0.9729 0.9880 0.2026; 0.1641 0.2370 0.1903; 0.0119 0.1806 0.4522; 0.1679 0.3984 0.4486; 0.0001 0.9986 0.6913; 0.1693 0.2479 0.6771; 0.9922 0.1752 0.9414; 0.1814 0.4194 0.9482; 0.9971 0.4949 0.1968; 0.1683 0.7448 0.1918; 0.0003 0.6653 0.4460; 0.1679 0.9178 0.4371; 0.9953 0.4955 0.6995; 0.1707 0.7493 0.7009; 0.9972 0.6734 0.9478; 0.1865 0.9292 0.9587; 0.3599 0.9856 0.1842; 0.5224 0.2337 0.1777; 0.3186 0.1799 0.4419; 0.5232 0.4213 0.4291; 0.3336 0.0010 0.6858; 0.5167 0.2425 0.6900; 0.3501 0.1508 0.9564; 0.4739 0.3931 0.9580; 0.3350 0.4921 0.1758; 0.5225 0.7613 0.2084; 0.3348 0.6626 0.4391; 0.5165 0.9286 0.4258; 0.3398 0.4945 0.6891; 0.5027 0.7544 0.6867; 0.3427 0.6404 0.9529; 0.4833 0.9174 0.9456; 0.6663 0.9992 0.2034; 0.8074 0.2391 0.1990; 0.6621 0.1496 0.4210; 0.8114 0.4225 0.4476; 0.6619 0.0205 0.6698; 0.8076 0.2422 0.6984; 0.6420 0.1736 0.9238; 0.8090 0.4324 0.9516; 0.6737 0.5302 0.1747; 0.8132 0.7642 0.2113; 0.6664 0.6489 0.4242; 0.8112 0.9299 0.4310; 0.6590 0.5010 0.6664; 0.8287 0.7547 0.6843; 0.6702 0.6523 0.9436; 0.8215 0.9222 0.9378"}}, "run_times": ["one phase's search with PET-MAD, and its r²SCAN+rVV10 relaxations in our DFT code, 6 runs (96 atoms): 165 to 938 s each on 8 vCPUs (AMD EPYC, Intel Xeon).", "one route's r²SCAN+rVV10 relaxations and elastic bands in our DFT code, with starts and steps from PET-MAD (96 atoms): 1,785 s on 8 vCPUs (Intel Xeon).", "r²SCAN+rVV10 single points in our DFT code, with a search for lower electronic states and Bader charges (96 atoms): 270 s on 8 vCPUs (AMD EPYC).", "the phases, bands and saddle relaxed again in r²SCAN, in our DFT code, with steps from PET-MAD (96 atoms): 513 s on 8 vCPUs (Intel Xeon).", "r²SCAN single points in our DFT code, with a search for lower electronic states (96 atoms): 235 s on 8 vCPUs (Intel Xeon).", "the phases, bands and saddle relaxed again in PBEsol, in our DFT code, with steps from PET-MAD (96 atoms): 655 s on 8 vCPUs (Intel Xeon).", "PBEsol single points in our DFT code, with a search for lower electronic states (96 atoms): 342 s on 8 vCPUs (Intel Xeon).", "the phases, bands and saddle relaxed again in LDA, in our DFT code, with steps from PET-MAD (96 atoms): 541 s on 8 vCPUs (Intel Xeon).", "LDA single points in our DFT code, with a search for lower electronic states (96 atoms): 278 s on 8 vCPUs (Intel Xeon).", "HSE06 single points in our DFT code, with a search for lower electronic states (96 atoms): 1,059 s on 16 vCPUs (Intel Xeon)."]}